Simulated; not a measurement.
{"formula": "TbNiGe2", "space_group": "Cmcm", "property": "optical response and colour of a metal", "method": {"name": "r²SCAN", "program": "our DFT code", "known_error": "In our tests on 21 metals, its reflectance near 633 nm missed the measured one by 4 percentage points in the median, but by 19 to 28 in copper, TiN and AuAl₂, and in an earlier test by 38 in VN."}, "notes": ["The spectrum is that of independent particles, without local fields or spin–orbit coupling. The free electrons' damping isn't calculated, but taken as 0.1 eV. The transitions between bands are smeared by 0.1 eV, and their lifetimes, which would smooth peaks and dips, are left out.", "A reflectance is a flat surface's at normal incidence, and the colour is that of its mirror reflection in daylight. They and ε are means over polarisations. The film is free-standing and has that mean ε, and the sunlight is AM1.5G. The sphere is far smaller than the wavelength, and a value for a range is a mean over photon energy.", "The 4f electrons of Tb are held in the core, so every transition from or to them is missing.", "The lowest plasmon is taken as the first energy at which ε₁ rises through zero with an ε₂ under 2, or under 5 if that zero is sharp. The strongest peak of energy loss can lie far higher. Over 8 eV ε₁ often grazes zero, so the plasmon can be many eV wide, and another zero could have counted. Its energy hasn't been tested against measurement.", "The remaining notes are on the crystal's structure and ground state.", "Tb is calculated as trivalent, with its 4f electrons held in the core, so their moment and levels are left out. Its PAW file is pslibrary's, regenerated with an added f projector that was set by agreement with VASP."], "caution": "The crystal's structure or ground state is in some doubt; see the notes after the results.", "structure": {"cell": {"a": 4.098, "b": 16.622, "c": 4.131}, "sites": [["Tb", "4c", 0, 0.1084, 0.25], ["Ni", "4c", 0, 0.3207, 0.25], ["Ge", "4c", 0, 0.4582, 0.25], ["Ge", "4c", 0, 0.7491, 0.25]], "relaxed_in": "r²SCAN", "starting_structure": "a measured one from the Crystallography Open Database"}, "values": {"unscreened_plasma_energy_of_free_electrons_eV": 4.6, "least_unscreened_plasma_energy_over_polarisations_eV": 3.56, "polarisation_of_plasmon_and_onset": "along a", "lowest_plasmon_eV": 16.58, "interband_onset_eV": null, "reflectance_percent": {"450 nm": 48, "550 nm": 46, "633 nm": 50, "650 nm": 50}, "permittivity_at_633_nm": {"ε1": 1.8, "ε2": 17}, "interband_ε2": {"0.5 eV": 49, "0.75 eV": 32, "1 eV": 22, "1.25 eV": 21, "1.5 eV": 18, "2 eV": 16, "3 eV": 13, "5 eV": 11}, "colour_CIELAB": {"L*": 74, "a*": 2, "b*": 0, "C*": 2}, "sunlight_absorbed_by_an_opaque_piece_percent": 45, "daylight_through_a_10_nm_film_percent": 28, "width_of_hyperbolic_range_eV": 0.0, "absorption_of_a_small_sphere_in_water_um2_per_um3": {"400 to 700 nm": 15, "700 to 1350 nm": 6.8}, "mean_interband_ε2_from_800_to_2500_nm": 27}, "ground_state": {"method": "r²SCAN", "program": "our DFT code", "energy_above_hull_meV_per_atom": 0, "magnetic_order_without_4f_moments": "none"}, "notes_on_the_results": {"notes": ["The free electrons' plasma energy is 4.60 eV (5.1 along a, 3.6 along b and 5.0 along c). The plasmon is given for light polarised along a, where the crystal conducts best. That polarisation's ε₁ first rises through zero at 1.71 eV, but with an ε₂ of 14 that is too damped to count as a plasmon. The lowest zero that is sharp, or has little loss, is the plasmon at 16.58 eV.", "For light polarised along a, the ε₂ of the transitions between bands is already over 1 at 0.3 eV, the lowest energy that is looked at, so no onset is given. A clear window, in which it stays under 1 just above the plasmon, is looked for only where the plasmon lies under 5 eV.", "At 633 nm, by axis, ε is 2.2 + 13i along a, 6.3 + 21i along b and −3.2 + 15i along c. Depending on the polarisation, it reflects 44% along a, 51% along b and 54% along c, a contrast of 9 points by the unrounded values.", "The absorption of a small sphere of it in water has no strong, clear peak between 0.5 and 5 eV, but rises to 47 μm² per μm³ by 5 eV. The sphere's plasmon needs ε₁ near −3.5 and a small ε₂.", "From 3.80 eV to 4.91 eV, ε₁ is negative for one polarisation and positive for another, and that is the widest of several such stretches. But to count as hyperbolic it has to be larger in size than ε₂ in both, and no such range is 0.05 eV wide. Within that stretch it comes nearest at 4.41 eV, where ε is 2.4 + 11i along a, −2.3 + 11i along b and 0.93 + 12i along c.", "The remaining notes are on the crystal's structure and ground state.", "Learned potentials relaxed some other structures of this formula and put them higher, and DFT didn't calculate them, so one may still be lower."]}, "run_times": {"this_property": ["Our DFT code, r²SCAN single point with independent-particle optics (8 atoms, 540 k-points, 62 empty bands): 22 min on 4 vCPUs (AMD EPYC)."]}}